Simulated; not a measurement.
{"formula": "SrMn2Pt3", "space_group": "P6/mmm", "property": "plasma frequency and Fermi velocity", "method": {"name": "r²SCAN", "program": "The DFT code and BoltzTraP2 26.3.1", "known_error": "In our tests on 28 metals, its plasma frequencies missed the measured ones by 13% in the median and were mostly too high, most of all in the magnets Fe and FeSn, at 1.7 and 2.6 times the measured."}, "notes": ["BoltzTraP2 interpolated the bands from 360 irreducible k-points. The sums over the Fermi surface are at 300 K, without spin–orbit coupling. The plasma frequency is Drude's, unscreened. All electrons are taken to have one mean free path λ, which isn't calculated. Correlations that make electrons heavier are left out.", "These are the figures of the magnetic order that is given, and can change much with that order.", "The remaining notes are on the crystal's structure and ground state.", "r²SCAN can give a metal moments that are too large, or that the real one lacks, and can choose the wrong order.", "r²SCAN's large moments on Mn made several metals' volumes over 5% too large in our tests."], "structure": {"cell": {"a": 5.627, "c": 4.109}, "sites": [["Sr", "1a", 0, 0, 0], ["Mn", "2c", "1/3", "2/3", 0], ["Pt", "3g", 0.5, 0, 0.5]], "relaxed_in": "r²SCAN", "starting_structure": "a calculated one from the Alexandria database"}, "values": {"plasma_frequency_eV": 3.68, "rms_fermi_velocity_1e5_m_per_s": 4.19, "resistivity_times_mean_free_path_1e-16_ohm_m2": 16.6, "lowest_plasma_frequency_eV": 3.5, "highest_plasma_frequency_eV": 4.01, "resistivity_times_mean_free_path_along_best_axis_1e-16_ohm_m2": 14.7, "resistivity_times_mean_free_path_along_worst_axis_1e-16_ohm_m2": 17.8}, "ground_state": {"method": "r²SCAN", "program": "dft", "energy_above_hull_meV_per_atom": 75, "magnetic_order": "antiferromagnetic"}, "notes_on_the_results": {"notes": ["The plasma frequency is 3.50 eV in the ab plane and 4.01 along c, with a root mean square of 3.68. On their own k-mesh, these sums have 0.55 states per eV and atom at the Fermi level.", "The resistivity times λ is 17.8 × 10⁻¹⁶ Ω m² in the ab plane and 14.7 along c, with a harmonic mean of 16.6."]}, "run_times": {"this_property": ["r²SCAN single point with band energies (6 atoms, 972 k-points, bands at 60 k-points, spin-polarised): 57 s on 4 vCPUs (Intel Xeon).", "r²SCAN single point with band energies, 4 runs (6 atoms, 972 k-points, spin-polarised): from 13 s (bands at 171 k-points) to 40 s (bands at 360 k-points) on 16 vCPUs, summing to 94 s.", "BoltzTraP2, band interpolation and Boltzmann transport, 3 runs (6 atoms, 8 bands): from 15 s (60 irreducible k-points) to 21 s (360 irreducible k-points) on 4 vCPUs (Intel Xeon), summing to 56 s.", "Together these used 33 vCPU-minutes."]}}